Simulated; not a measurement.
{"formula": "CsYCdSe3", "space_group": "Cmcm", "property": "point defect", "of": {"defect": "F on Se's site", "site": ["Se", "8f", 0, 0.379, 0.5444]}, "method": {"name": "HSE06 supercell at one k-point, with the atoms held where r²SCAN+rVV10 left them after a search in PBEsol, and corrected for its size", "program": "VASP 6.6.1, with our DFT code for the band gap and the permittivities, and pydefect 0.10.1 for the correction"}, "notes": ["Charges from +1 to −1 were calculated, in a supercell of 48 atoms whose images lie 10.2 Å apart. There, at one mean-value k-point, away from Γ, VASP relaxed twelve defect structures with PBEsol, and then, with r²SCAN+rVV10, the best at each charge that the defect held. A relaxation stops, often at its first step in the second functional, once it is predicted to gain under 4 meV more in the first or 8 meV in the second, and that gain is counted. One that runs out of steps may have up to 50 meV left. The size correction (after Kumagai and Oba) uses a static permittivity of 7.0 to 13.3 by axis. Of two sites it is on the one that is lowest at a charge of +1, by 0.41 eV in PBEsol. Its other charges were started only there, and on another site its levels may differ.", "Only the nearest neighbours are listed, so longer bonds may be left out.", "The remaining notes are on the crystal's structure and ground state.", "The gap in r²SCAN+rVV10 is typically 20 to 30% too narrow, by our tests."], "caution": "Some of these results are doubtful; see the notes after them.", "structure": {"cell": {"a": 4.247, "b": 15.82, "c": 11.094}, "sites": [["Cs", "4c", 0, 0.2571, 0.25], ["Y", "4a", 0, 0, 0], ["Cd", "4c", 0, 0.5431, 0.25], ["Se", "4c", 0, 0.9407, 0.25], ["Se", "8f", 0, 0.379, 0.5444]], "relaxed_in": "r²SCAN+rVV10", "starting_structure": "a measured one from the Crystallography Open Database"}, "values": {"host_band_gap_eV": 3.14, "stable_charges": [1, -1], "further_charges_may_be_stable": true, "transition_levels": [{"charges": "+1/-1", "above_valence_band_eV": 2.14, "below_conduction_band_eV": 1.0}]}, "ground_state": {"method": "r²SCAN+rVV10", "program": "our DFT code", "energy_above_hull_meV_per_atom": 0, "magnetic_order": "none"}, "notes_on_the_results": {"notes": ["VASP then ran HSE06 on three of the defect's structures and on the perfect cell, with the atoms held. Those are the states that were stable in r²SCAN or might become so, and the hybrid hasn't tested any other charge. The valence-band top is the perfect cell's highest level, moved by r²SCAN's step from its k-point to the true top, and the gap of 3.1 eV is HSE06's by our DFT code.", "As the Fermi level rises through the gap, the defect's charge goes from +1 to −1. (+1/−1) lies 2.14 eV above the valence-band top and 1.00 eV below the conduction-band bottom. It takes more than one electron at once, but there the charge 0 lies 0.06 eV higher, so near that a negative U isn't shown.", "Counting from the valence-band top, the study from r²SCAN+rVV10's energies, in the same gap, has (+1/−1) at 1.98 eV.", "At a charge of +1, it has 2 Y at 2.36 Å and 1 Cd at 2.51 Å, where Se had 1 Cd at 2.59 Å and 2 Y at 2.90 Å, and lies 1.0 Å off the site. At a charge of −1, it has 2 Y at 2.27 to 2.30 Å, where Se had 1 Cd at 2.59 Å and 2 Y at 2.90 Å (of which 1 Cd is now 3.13 Å away), and lies 1.3 Å off the site.", "HSE06 often makes so wide a gap too narrow, by a few tenths of an eV or, in the widest, by over 2 eV, so levels may lie further from one edge or both than is given, and one just inside the true gap may be missed."], "on_the_method": {"known_error": "Twenty donors' levels were 0.13 eV from measured ones on average, but the eight deeper than 0.1 eV were 0.3 off and the worst 1.2."}}, "run_times": {"this_property": ["Our DFT code, r²SCAN single point, 2 runs (12 atoms): 15 s (24 k-points) and 19 s (120 k-points) on 4 vCPUs (AMD EPYC).", "Our DFT code, r²SCAN single point with band energies (12 atoms, 24 k-points, bands at 49 k-points): 9 s on 16 vCPUs (Intel Xeon).", "Our DFT code, r²SCAN single point with band energies (12 atoms, 24 k-points, bands at 8 k-points): 12 s on 4 vCPUs (AMD EPYC).", "Our DFT code, HSE06 single point with band energies (12 atoms, 24 k-points, bands at 1 k-point): 77 s on 16 vCPUs (AMD EPYC).", "Our DFT code, r²SCAN single point with band energies (12 atoms, 81 k-points, bands at 4 k-points): 21 s on 4 vCPUs (Intel Xeon).", "Our DFT code, r²SCAN DFPT Γ-point phonons, permittivity and Born charges with their ground state (12 atoms, 40 k-points, further k-points of its own for the field's response): 59 s on 16 vCPUs (AMD EPYC).", "pydefect, finite-size charge corrections, 13 runs: 1 to 3 s each on 4 vCPUs, summing to 27 s.", "Its runs, timed or not, include those on the perfect crystal, and the semilocal search for the defect's structures."]}}